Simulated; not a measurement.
{"material": "amorphous Si₇₉Ge₂₁ oxide", "family": "silicate glasses and oxynitrides", "design": {"base": "Si", "second": "Ge", "second_percent": 21, "third": null, "third_percent": 0, "fourth": null, "fourth_percent": 0, "nitrogen": 0}, "nominal_atomic_percent": {"Ge": 7.0, "O": 66.67, "Si": 26.33}, "method": "One cell of this glass, which learned potentials quenched from the melt and DFT then relaxed. One cell's values scatter about the glass's. Springs kept the hot anions from pairing. So fast a quench leaves more disorder than a real glass has, and the composition may really crystallise or unmix. VASP then calculated the cells in r²SCAN+rVV10 at one k-point, without spin. A cell counts as relaxed if no force is over 0.15 eV/Å. A learned potential proposes how the ions follow a strain or a field, and directions in which it slides are pinned. That can leave one cell's modulus a fifth too high. The moduli are Voigt's averages, an upper bound. Neighbours are counted within 1.32 times the cation's usual distance to its three nearest anions, and their means are over the cations. The mean bond length averages each kind of bond's median. The formation energy is from the elements' crystals and molecules, whose runs had their own cutoff and k-meshes, with no correction. The electrons' responses are plain r²SCAN's. The spectrum is of independent electrons on a finer mesh, with the empty bands raised by HSE06's shift. Tauc's line is fitted where α is 30,000 to 100,000 per cm, and no gap is given where it ends well below the cells' lowest transitions. The index is at 633 nm, from ε∞ in a finite field, with that spectrum's dispersion.", "check_against_measurements": {"summary": "Against measurements on dense films and bulk glasses of oxides and oxynitrides, this method's mean error, and its root-mean-square error in a change, were: density 1% low and 5% (45 cases); Young's modulus 18% low and 21% (29 cases); index 1% high and 3% (34 cases); dielectric constant κ 3% low and 37% (76 cases); Tauc gap 13% low and 23% (31 cases, and 1 with no value). Over amorphous materials of all sorts, they were 1% high and 2% for 50 bond lengths, and 1% high and 13% for 53 coordination numbers. No formation energy or thermal conductivity was compared.", "properties": {"density": {"bar": "met", "least_change_taken_as_resolved": "12%"}, "Young's modulus": {"bar": "missed, with an error in a change of 21% (23% among films), against a bar of 11% and 64% for predicting no change", "least_change_taken_as_resolved": "26%"}, "refractive index": {"bar": "missed, with an error in a change of 4.1% among films, against a bar of 3.5% and 19% for predicting no change", "least_change_taken_as_resolved": "7%"}, "dielectric constant κ": {"bar": "missed, with an error in a change of 37% (45% among films), against a bar of 15% and 90% for predicting no change", "least_change_taken_as_resolved": "45%"}, "Tauc gap": {"bar": "missed, with an error in a change of 23%, against a bar of 9% and 39% for predicting no change", "least_change_taken_as_resolved": "26%"}, "mean bond length": {"bar": "missed, with an error in a change of 2.7% among films, against a bar of 2% and 22% for predicting no change", "least_change_taken_as_resolved": "4%"}, "mean coordination number": {"bar": "missed, with an error in a change of 13% (15% among films), against a bar of 10% and 69% for predicting no change", "least_change_taken_as_resolved": "17%"}}}, "atoms_in_the_cell": {"Ge": 7, "O": 66, "Si": 26}, "density_g_per_cm3": 2.333, "youngs_modulus_gpa": 56.864, "mean_coordination": 4.03, "mean_bond_length_angstrom": 1.649, "formation_energy_ev_per_atom": -2.687, "bulk_modulus_gpa": 42.144, "shear_modulus_gpa": 22.298, "failures": [], "structure_from_the_learned_potential": {"cubic_cell_side_angstrom": 11.798, "positions_angstrom": {"Ge": [[1.652, 3.415, 6.761], [5.994, 2.68, 3.804], [4.268, 1.604, 5.783], [11.054, 0.414, 10.523], [11.107, 7.81, 5.791], [3.597, 4.7, 4.411], [10.607, 3.829, 5.576]], "O": [[3.574, 7.911, 5.833], [10.543, 5.494, 2.401], [0.54, 2.121, 7.406], [9.955, 6.619, 9.764], [10.099, 3.486, 7.258], [10.515, 0.737, 2.598], [2.739, 2.517, 5.799], [7.39, 3.959, 7.387], [2.138, 4.458, 10.931], [11.111, 9.525, 5.849], [3.448, 9.736, 7.828], [8.22, 1.504, 7.065], [0.928, 7.207, 5.714], [5.709, 0.152, 1.061], [10.242, 7.116, 7.147], [5.566, 3.775, 2.464], [10.349, 7.431, 4.281], [10.411, 11.745, 6.882], [10.687, 2.376, 4.636], [3.649, 0.017, 6.236], [4.897, 3.731, 5.001], [6.18, 6.152, 1.496], [10.285, 1.411, 8.974], [0.45, 4.386, 5.881], [5.256, 9.916, 11.372], [2.262, 3.985, 8.312], [8.451, 11.314, 8.672], [2.736, 2.785, 1.222], [6.181, 7.664, 10.444], [8.438, 6.342, 0.161], [9.574, 4.999, 4.794], [4.346, 3.04, 10.975], [8.393, 4.592, 9.888], [5.29, 7.869, 7.977], [2.818, 5.326, 5.873], [2.244, 4.113, 3.466], [0.826, 11.558, 10.277], [5.6, 1.927, 6.909], [8.331, 6.703, 2.84], [7.301, 2.845, 5.017], [10.047, 10.848, 10.688], [8.462, 0.705, 0.913], [11.74, 3.599, 9.477], [0.429, 3.794, 1.529], [2.631, 7.157, 7.873], [4.295, 5.925, 3.365], [6.679, 2.412, 0.199], [9.7, 9.043, 8.848], [1.215, 10.946, 6.989], [1.891, 2.054, 10.255], [5.505, 0.694, 10.356], [2.895, 0.245, 8.735], [6.453, 2.923, 9.448], [3.955, 5.099, 0.852], [10.456, 4.802, 11.628], [3.286, 11.729, 11.361], [7.15, 8.447, 0.993], [6.058, 5.522, 9.016], [7.073, 1.69, 2.779], [7.828, 7.307, 8.33], [9.682, 3.065, 1.648], [1.059, 1.804, 3.12], [7.734, 9.717, 10.586], [0.086, 0.001, 4.737], [10.864, 1.468, 0.05], [4.866, 1.336, 4.175]], "Si": [[5.732, 2.272, 10.702], [2.382, 6.845, 6.267], [7.569, 6.915, 1.409], [2.297, 0.5, 10.193], [3.301, 3.839, 0.112], [7.063, 2.58, 6.579], [6.938, 1.223, 1.28], [9.817, 1.472, 1.341], [11.495, 1.245, 3.791], [2.784, 11.148, 7.396], [10.718, 4.29, 1.344], [4.912, 11.495, 11.507], [11.655, 11.009, 6.12], [5.015, 5.236, 2.071], [9.67, 6.135, 3.593], [7.103, 4.29, 8.936], [1.637, 3.113, 2.366], [3.823, 8.235, 7.44], [9.432, 7.487, 8.499], [6.553, 8.94, 11.359], [9.252, 0.561, 7.779], [9.295, 5.576, 10.82], [8.957, 10.178, 9.705], [6.329, 7.108, 8.938], [11.118, 2.738, 8.264], [1.578, 3.557, 9.728]]}}, "structure_relaxed_by_dft": {"cubic_cell_side_angstrom": 11.777, "positions_angstrom": {"Ge": [[1.648, 3.414, 6.736], [5.997, 2.675, 3.797], [4.265, 1.589, 5.771], [11.032, 0.426, 10.5], [11.086, 7.792, 5.785], [3.605, 4.686, 4.397], [10.573, 3.823, 5.555]], "O": [[3.562, 7.903, 5.831], [10.521, 5.486, 2.394], [0.531, 2.12, 7.386], [9.964, 6.599, 9.745], [10.066, 3.484, 7.238], [10.506, 0.721, 2.584], [2.732, 2.499, 5.782], [7.379, 3.975, 7.366], [2.129, 4.471, 10.907], [11.092, 9.505, 5.857], [3.435, 9.718, 7.836], [8.21, 1.515, 7.06], [0.925, 7.184, 5.717], [5.69, 0.175, 1.069], [10.213, 7.088, 7.13], [5.514, 3.746, 2.452], [10.344, 7.417, 4.267], [10.394, 11.724, 6.888], [10.668, 2.373, 4.606], [3.652, 0.001, 6.223], [4.902, 3.725, 5.003], [6.193, 6.1, 1.476], [10.261, 1.418, 8.961], [0.442, 4.381, 5.852], [5.242, 9.909, 11.365], [2.257, 3.987, 8.288], [8.427, 11.298, 8.669], [2.735, 2.771, 1.198], [6.148, 7.647, 10.437], [8.44, 6.348, 0.153], [9.537, 4.995, 4.779], [4.34, 3.049, 10.932], [8.383, 4.585, 9.871], [5.281, 7.848, 7.965], [2.814, 5.308, 5.859], [2.256, 4.098, 3.449], [0.824, 11.543, 10.258], [5.596, 1.924, 6.895], [8.311, 6.699, 2.836], [7.305, 2.854, 5.007], [10.033, 10.832, 10.675], [8.448, 0.699, 0.893], [11.708, 3.611, 9.454], [0.427, 3.776, 1.542], [2.628, 7.13, 7.872], [4.303, 5.923, 3.359], [6.67, 2.42, 0.188], [9.678, 9.025, 8.831], [1.214, 10.933, 6.993], [1.873, 2.065, 10.236], [5.495, 0.689, 10.34], [2.9, 0.267, 8.72], [6.463, 2.898, 9.415], [3.939, 5.099, 0.848], [10.442, 4.772, 11.608], [3.271, 11.729, 11.353], [7.118, 8.431, 1.005], [6.031, 5.496, 9.021], [7.089, 1.706, 2.768], [7.813, 7.272, 8.341], [9.654, 3.057, 1.662], [1.076, 1.78, 3.112], [7.721, 9.685, 10.578], [0.087, 11.775, 4.738], [10.849, 1.481, 0.049], [4.864, 1.329, 4.157]], "Si": [[5.724, 2.271, 10.669], [2.38, 6.825, 6.263], [7.56, 6.901, 1.4], [2.289, 0.513, 10.176], [3.294, 3.84, 0.097], [7.057, 2.588, 6.569], [6.932, 1.233, 1.273], [9.801, 1.467, 1.337], [11.483, 1.231, 3.779], [2.783, 11.131, 7.394], [10.698, 4.274, 1.348], [4.894, 11.484, 11.499], [11.635, 10.991, 6.123], [5.007, 5.223, 2.059], [9.648, 6.129, 3.582], [7.094, 4.282, 8.921], [1.645, 3.091, 2.356], [3.813, 8.221, 7.441], [9.42, 7.466, 8.49], [6.529, 8.923, 11.346], [9.229, 0.563, 7.774], [9.294, 5.563, 10.8], [8.94, 10.159, 9.697], [6.308, 7.082, 8.935], [11.09, 2.744, 8.243], [1.566, 3.569, 9.705]]}}, "run_times": ["melt and quench on the learned potential PET-MAD-S 1.6 (with VASP's single points, to correct its pressure), 6 runs (99 to 102 atoms): 5,044 to 9,309 s each on 4 vCPUs (AMD EPYC, Intel Xeon).", "r²SCAN+rVV10 relaxation in VASP, 6 runs (99 to 102 atoms): 549 to 30,292 s each on 16 vCPUs (AMD EPYC, Intel Xeon).", "r²SCAN response to a field in VASP, 3 runs (99 to 102 atoms): 1,469 to 1,930 s each on 16 vCPUs (AMD EPYC).", "r²SCAN response to a field in VASP (again, by damped steps, as the Born charges had missed their sum rule) (99 atoms): 2,339 s on 16 vCPUs (AMD EPYC).", "r²SCAN+rVV10 force constants in VASP, 3 runs (99 to 102 atoms): 1,141 to 1,911 s each on 16 vCPUs (AMD EPYC).", "r²SCAN+rVV10 elastic constants in VASP, 5 runs (99 to 102 atoms): 1,297 to 2,685 s each on 16 vCPUs (AMD EPYC, Intel Xeon).", "HSE06 levels in VASP, 3 runs (99 to 102 atoms): 192 to 245 s each on 16 vCPUs (AMD EPYC).", "r²SCAN optical spectrum in VASP, 3 runs (99 to 102 atoms): 673 to 955 s each on 16 vCPUs (AMD EPYC)."]}